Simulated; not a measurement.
{"formula": "YAl3(BO3)4", "space_group": "R32", "property": "second-order optical susceptibility", "method": {"name": "r²SCAN perturbation theory to third order, for the electrons at low frequency with the ions held", "program": "The DFT code, with our own scripts for the figures over directions", "known_error": "In our tests on 17 crystals with gaps over 1.5 eV in r²SCAN, a main entry was typically 15% from the one measured with infrared light and at worst 3 times it, in NaNO₂, and small entries were far rougher."}, "notes": ["The response has local fields but no excitons, and keeps r²SCAN's own gap, which is about 6.2 eV on its k-mesh, though a mesh can miss the band edges.", "d is half of χ⁽²⁾, in Voigt's notation with x along a and z along c. Symmetry, and Kleinman's at low frequency, gives the entries that aren't listed, and all change sign in the inverted crystal.", "A powder's d is Kurtz and Perry's root mean square over orientations, which ignores phase matching. The largest d is a size, without its sign.", "Miller's ratio is the powder's d over the cube of the mean linear susceptibility.", "The remaining notes are on the crystal's structure and ground state.", "The gap in r²SCAN is typically 20 to 30% too narrow, by our tests."], "values": {"powder_d_pm_per_V": 1.28, "largest_d_with_pump_and_harmonic_polarised_alike_pm_per_V": 1.85, "light_polarised_for_that_d": "along a", "d_pm_per_V": {"d11": -1.85}, "refractive_indices_for_light_polarised": {"across c": 1.78, "along c": 1.706}, "miller_ratio_pm_per_V": 0.142}, "measured": ["Measured: refractive index 1.7553 (at 1064 nm, in the basal plane).", "Measured: refractive index 1.6869 (at 1064 nm, along c)."], "structure": {"cell": {"a": 9.286, "c": 7.225}, "sites": [["Y", "3a", 0, 0, 0], ["Al", "9d", 0.4442, 0, 0], ["B", "3b", 0, 0, 0.5], ["B", "9e", 0.557, 0, 0.5], ["O", "9e", 0.1488, 0, 0.5], ["O", "9e", 0.4087, 0, 0.5], ["O", "18f", 0.0331, 0.816, 0.1881]], "relaxed_in": "r²SCAN", "starting_structure": "a calculated one from the Materials Project"}, "ground_state": {"method": "r²SCAN", "program": "dft", "energy_above_hull_meV_per_atom": 0, "magnetic_order": "none"}, "run_times": {"this_property": ["r²SCAN DFPT Raman tensors and χ⁽²⁾ with their ground state (20 atoms, 3×3×3 k-mesh, further k-points of its own for the field's response): 25 s on 16 vCPUs (AMD EPYC)."]}}